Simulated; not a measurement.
{"formula": "Ac3CuAl2O9", "space_group": "P-3m1", "property": "relaxed structure and formation energy", "method": {"name": "r²SCAN", "program": "dft", "known_error": "On oxides and halides in our tests, it missed measured formation enthalpies by 0.07 eV per atom and volumes by 1% on average."}, "notes": ["A learned potential took the relaxation's first steps, and DFT finished it. No distortion of lower symmetry was looked for, except any that an order of spins or orbitals brings, so the crystal may be unstable against one.", "The values with spin–orbit coupling rest on a further run, with no atom moved and the spins started along c. All the others leave it out.", "The hull is built from a list of measured and predicted phases of these elements, in the same method. Most of those were relaxed by a learned potential and then loosely by DFT, which in a few left the potential's cell as it was.", "In our tests the cohesive energies of 22 transition metals missed by 0.4 eV per atom on average, and a compound carries its elements' errors in proportion.", "A label such as Ac1 counts that element's sites, in the structure's order.", "The formation energy is relative to fcc Cu, fcc Al, fcc Ac and O₂ molecules.", "Our list of phases has no other structure of this formula, so none was compared.", "Actinium has no stable isotope, so this crystal is radioactive.", "Its gap is called direct or indirect in the zone of the magnetic cell, which is twice as large as the crystal's primitive cell and folds its bands.", "r²SCAN can choose the wrong magnetic order, or give one to a crystal that really has none."], "caution": "Some of these results are doubtful; see the notes after them.", "values": {"formation_energy_eV_per_atom": -3.125, "energy_above_hull_meV_per_atom": 32, "cohesive_energy_eV_per_atom": 6.27, "band_gap_eV": 0.86, "gap_is_direct": false, "least_direct_gap_eV": 1.04, "density_g_per_cm3": 8.9, "volume_Å3_per_atom": 11.73, "magnetic_order": "antiferromagnetic", "kind_of_order_is_decided_in_this_method": true, "net_moment_μB_per_formula_unit": 0.0, "formation_energy_with_spin_orbit_eV_per_atom": -3.12, "band_gap_with_spin_orbit_eV": 0.85, "dimensions_of_bonding": 3, "is_polar": false, "nearest_neighbours_Å": {"Al–O": 1.91, "Cu–O": 1.99, "Ac–O": 2.72}, "neighbours": {"Cu": "6 O at 1.99 Å [CuO₆ octahedron]", "Al": "6 O (3 at 1.91 and 3 at 1.92 Å) [AlO₆ octahedron]", "Ac1": "12 O (6 at 2.74 and 6 at 2.75 Å) [AcO₁₂ cuboctahedron]", "Ac2": "12 O (3 at 2.72, 6 at 2.75 and 3 at 2.78 Å) [AcO₁₂ cuboctahedron]", "O1": "2 Al at 1.91 Å (180° apart) and 4 Ac (2 at 2.75 and 2 at 2.78 Å)", "O2": "1 Al at 1.92 Å, 1 Cu at 1.99 Å (Al–O–Cu 179°) and 4 Ac (1 at 2.72, 1 at 2.74 and 2 at 2.75 Å)"}, "shortest_distances_of_other_pairs_Å": {"Al–Ac": 3.35, "Cu–Ac": 3.35, "Al–Al": 3.83, "Ac–Ac": 3.84, "Cu–Al": 3.92}, "lowest_mixture_of_other_formulas": [{"formula": "AcAlO3", "space_group": "Pm-3m", "share_of_atoms": 0.667, "formation_energy_eV_per_atom": -3.597, "structure_is_from": "the Materials Project"}, {"formula": "AcCuO3", "space_group": "Pm-3m", "share_of_atoms": 0.333, "formation_energy_eV_per_atom": -2.277, "structure_is_from": "the Materials Project"}], "energy_above_that_mixture_meV_per_atom": 32}, "structure": {"cell": {"a": 5.492, "c": 6.736}, "sites": [["Cu", "1a", 0, 0, 0], ["Al", "2d", "1/3", "2/3", 0.341], ["Ac", "1b", 0, 0, 0.5], ["Ac", "2d", "1/3", "2/3", 0.8389], ["O", "3f", 0.5, 0, 0.5], ["O", "6i", 0.1704, 0.8296, 0.1715]], "relaxed_in": "r²SCAN", "before_relaxation": {"source": "a calculated one from the Alexandria database", "space_group": "P-3m1", "cell": {"a": 5.532, "c": 6.784}, "sites": [["Cu", "1a", 0, 0, 0], ["Al", "2d", "1/3", "2/3", 0.342], ["Ac", "1b", 0, 0, 0.5], ["Ac", "2d", "1/3", "2/3", 0.8401], ["O", "3f", 0.5, 0, 0.5], ["O", "6i", 0.1711, 0.8289, 0.173]]}}, "notes_on_the_results": {"notes": ["Through its 6 O, Cu shares faces with 8 Ac, and corners with 6 Al. Through its 6 O, Al shares faces with 8 Ac, and corners with 3 Cu and 3 Al (Al–O–Al 180°). Through its 12 O, Ac1 shares faces with 2 Cu, 6 Al and 6 Ac, and corners with 12 Ac. Through its 12 O, Ac2 shares faces with 3 Cu, 5 Al and 6 Ac, and corners with 12 Ac.", "A non-collinear magnetic order, of which none was calculated, is likely to be lower.", "Without a U, the gap in r²SCAN of a compound with moments on an open d shell can be several times too narrow."]}, "run_times": {"relaxation_and_ground_state": ["The learned potential PET-MAD, first guess at the structure, which DFT may not use (15 atoms): 10 s on 4 vCPUs (Intel Xeon).", "r²SCAN single point, 4 runs (15 atoms): from 12 s (135 k-points, light settings) to 46 s (72 k-points, spin-polarised) on 4 vCPUs (Intel Xeon), summing to 2.0 min.", "r²SCAN single point, 5 runs (spin-polarised): from 13 s (30 atoms, 72 k-points, light settings) to 94 s (30 atoms, 120 k-points) on 16 vCPUs (Intel Xeon), summing to 3.3 min.", "r²SCAN relaxation, 2 runs (spin-polarised): 80 s (15 atoms, 135 k-points, 8 steps) and 3.1 min (30 atoms, 60 k-points, 7 steps) on 16 vCPUs (Intel Xeon).", "r²SCAN single point with band energies, 4 runs (30 atoms, spin-polarised): from 32 s (36 k-points, bands at 13 k-points) to 2.8 min (120 k-points, bands at 137 k-points) on 16 vCPUs (Intel Xeon), summing to 7.5 min.", "r²SCAN+SOC single point with band energies (30 atoms, 36 k-points, bands at 13 k-points): 6.9 min on 16 vCPUs (Intel Xeon).", "Together these used 6.0 vCPU-hours."]}}